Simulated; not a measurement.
{"formula": "Ca3AuZn", "space_group": "C2/m", "property": "Mössbauer parameters", "of": {"nucleus": "197Au"}, "method": {"name": "r²SCAN", "program": "dft", "known_error": "Those of linear gold(I) were 11 to 38% too small, and those of square-planar gold(III) up to 1.9 mm/s off, most of all where the measured one is near zero."}, "notes": ["Spin–orbit coupling is left out, which can move the gradients at and beside Au. In our tests it moved some heavy elements' by next to nothing, and Bi's in Bi₂Se₃ by over half.", "The line was fitted to shifts from −1.47 to +2.45 mm/s, so one outside that range may be further off."], "structure": {"cell": {"a": 21.094, "b": 4.122, "c": 6.811, "beta": 98}, "sites": [["Ca", "4i", 0.0104, 0, 0.2442], ["Ca", "4i", 0.1808, 0, 0.1083], ["Ca", "4i", 0.3651, 0, 0.3845], ["Au", "4i", 0.4262, 0, 0.9973], ["Zn", "4i", 0.2412, 0, 0.5998]], "relaxed_in": "r²SCAN", "starting_structure": "a calculated one from the Alexandria database"}, "values": {"sites": {"Au": {"isomer_shift_mm_per_s": null, "quadrupole_splitting_mm_per_s": -0.55, "Vzz_1e21_V_per_m2": -5.15, "asymmetry": 0.1, "Vzz_axis": "at 69° to its shortest bond (to Ca)"}}}, "ground_state": {"method": "r²SCAN", "program": "dft", "energy_above_hull_meV_per_atom": 68, "magnetic_order": "none"}, "notes_on_the_results": {"notes": ["The parameters are for atoms at rest. Velocities are for the γ ray of 77.3 keV. The splitting has the sign of eQVzz, for the ground level's tabulated quadrupole moment Q of +547 mb (Stone, IAEA, INDC(NDS)-0833, 2021).", "At Au the isomer shift comes out as +7.12 mm/s.", "By Löwdin's projections in the DFT code, Au's d orbitals hold 9.70 electrons, and dxy + dx²−y² − (dxz + dyz)/2 − dz² is 0.00, with z along the axis of Vzz. These counts move charge from anions to cations, so they compare only between sites with like neighbours, and to about 0.03 electron. A positive imbalance makes Vzz more positive, but uneven p orbitals, which aren't counted, often outweigh it.", "The isomer shift is against a source in Pt, from the density at the nucleus by a straight line that is fitted to the measured shifts of 12 sites. It misses those by nearly a fifth of their range, so the shift isn't given as a value."]}, "run_times": {"this_property": ["r²SCAN single point with electric field gradients (10 atoms, 1,440 k-points): 83 s on 16 vCPUs (Intel Xeon).", "r²SCAN single point with electric field gradients on a coarser k-mesh as a check (10 atoms, 768 k-points): 1.7 min on 4 vCPUs (Intel Xeon).", "r²SCAN single point (10 atoms, 288 k-points): 14 s on 16 vCPUs (AMD EPYC).", "Together these used 33 vCPU-minutes."]}}